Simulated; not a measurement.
{"material": "amorphous SiO₂/largely crystalline HfO₂ with an oxide layer of 75% Sr and 25% Ho", "family": "dipole layers between amorphous silica and largely crystalline hafnia", "design": {"dopant": "Sr", "codopant": "Ho", "share": 25}, "added_cations_1e14_per_cm2": {"Ho": 1.81, "Sr": 5.44}, "method": "Learned potentials made this structure. NEP89 quenched the two films, and PET-MAD relaxed them, and then, with every mass set to 25 u, melted the middle of the stack at 5000 K, held it at 3200 K for 4.5 ps, cooled it to 1400 K in 9 ps and then to 100 K, and relaxed it. r²SCAN in our DFT code at 500 eV (PAW, Γ point, dipole correction) then relaxed it for up to 12 steps, towards 0.12 eV/Å. Atoms tagged 0 stayed where the potentials put them, and those tagged 2 moved as one body. The undoped stacks' and crystalline oxides' values were calculated beforehand in our DFT code, with the same PAW files. A threshold shift is the vacuum step of a blank, which is the same stack with a layer of HfO₂, less this stack's. The learned potential is poor for open 4f shells, so it melted Y in place of Ho, and only the DFT relaxation tells the two apart. There Ho is trivalent, with its 4f electrons held in the core, so their levels are left out of the gap.", "check_against_measurements": "This method missed its check: for six elements, differences between mean shifts were 0.32 V off, where 0.25 was allowed and predicting no change gives 0.44. That supports a large change's direction, and not its size. The other quantities are unchecked. No measured shift was compared for Ho. Measured with Sr alone, in other stacks: the most negative of five caps of unknown dose (Kirsch et al., Applied Physics Letters, 2008), whose shifts were 0.25 to 0.6 V in size (Sivasubramani et al., VLSI Symposium 2007).", "limits": "There is no silicon channel, gate metal or fixed charge, and the layer was put at the interface by hand. The potentials have no explicit long-range electrostatics. PET-MAD's energies favour large dipoles more than r²SCAN's do, so it probably exaggerates differences between layers. The slab's free faces can set its gap. The melt's height is fixed by an assumed volume for each oxide, which the added thickness mostly repeats.", "note": "This is one small glass. Its step scatters from glass to glass by 0.6 to 1.2 V, depending on the layer, so only the mean of many is a prediction. A state's shares are as our DFT code divides it among the atoms, and another division would give other shares.", "caution": "Some of these results are doubtful; see the notes after them.", "zero_of_the_shifts": "The blank only adds HfO₂ to HfO₂, which should shift nothing, yet its vacuum step lies 0.26 ± 0.05 V from that of the stack with no layer, for an unknown cause. So the zero of these shifts is unsure by about that much, and those from the blank were mostly more negative than the measured ones.", "threshold_shift_of_all_cells_V": {"mean": -0.954, "standard_error": 0.081, "cells": 128, "mean_from_the_stack_with_no_layer": -0.689}, "r2SCAN": {"vacuum_step_hafnia_less_silica_eV": -0.57, "slab_gap_eV": 3.622, "highest_filled_state_shares": {"O": 0.95, "Si": 0.0, "Hf": 0.03, "Sr": 0.01, "Ho": 0.01}, "lowest_empty_state_shares": {"O": 0.42, "Si": 0.0, "Hf": 0.58, "Sr": 0.0, "Ho": 0.0}, "threshold_shift_V": -1.105, "largest_force_left_eV_per_angstrom": 0.113, "dopants": {"Ho": {"effective_coordination_number": 6.04, "oxygen_bond_angstrom": 2.281, "share_of_its_oxygens_on_Si": 0.15, "share_of_its_oxygens_on_Hf": 0.92}, "Sr": {"effective_coordination_number": 5.05, "oxygen_bond_angstrom": 2.517, "share_of_its_oxygens_on_Si": 0.54, "share_of_its_oxygens_on_Hf": 0.58}}, "Si_O_Si_bridges": 43, "oxygens_on_one_Si": 10, "O_O_bonds": 0}, "structure_from_the_learned_potentials": {"cell_angstrom": [10.5, 10.5, 29.0], "elements": "O O O Si O O O Si Si Si O O O O Si O O O O O O O O O O Si Si O O O Si Si O Si O O Si O O O Si Si Si O Si O O Si O O O O O O O O Si O Si O O Si Si O Si O Si Si O Si O O O Hf O O Hf O O Hf O O O Hf O O Hf Hf Hf O O Hf Hf O O O Hf Hf O O O O O O O Hf O Hf Hf Hf O O O O O O O Hf O O Hf O O Hf O Hf O O O Hf Hf O Hf O O O O O O O O Hf Hf O Sr Sr O O Ho O Sr Ho Sr O O O Sr O O Sr O", "tags": "10011101101011011000001010011010111000100000101001110010001011000011011122122111111212222111221121222212211112121222111122112111111121211222212111111111111111111", "positions_angstrom": [[0.067, 10.029, 14.224], [8.244, 7.063, 5.107], [1.873, 1.411, 6.926], [6.132, 3.175, 11.485], [3.954, 6.994, 12.336], [2.336, 6.474, 10.207], [1.326, 9.439, 7.195], [7.475, 5.991, 11.096], [9.946, 2.629, 9.566], [7.905, 9.722, 8.403], [8.511, 10.325, 12.222], [9.821, 8.393, 6.385], [4.493, 9.283, 11.064], [3.155, 3.592, 10.436], [4.308, 3.884, 6.316], [2.86, 0.944, 11.45], [6.744, 1.639, 11.6], [9.495, 9.501, 8.732], [7.973, 9.884, 5.192], [5.726, 4.216, 5.592], [7.394, 2.097, 5.459], [3.8, 10.243, 7.421], [1.913, 3.069, 12.674], [7.485, 3.846, 7.509], [7.494, 5.835, 9.445], [7.238, 3.66, 5.896], [0.405, 1.994, 6.676], [0.832, 2.467, 10.383], [8.854, 6.292, 11.8], [1.698, 5.361, 7.662], [1.329, 10.398, 15.226], [2.68, 9.256, 8.043], [5.714, 3.379, 9.934], [2.978, 9.87, 10.97], [8.908, 1.638, 10.28], [7.784, 0.582, 7.522], [1.443, 4.853, 6.132], [3.001, 4.612, 5.621], [5.006, 3.143, 12.581], [8.394, 4.509, 5.117], [8.338, 4.94, 8.367], [3.43, 1.327, 7.316], [1.965, 6.646, 8.601], [0.536, 7.417, 8.658], [5.185, 8.139, 12.107], [4.382, 4.26, 7.919], [9.362, 4.131, 9.391], [0.031, 8.687, 7.788], [7.431, 8.528, 7.364], [2.346, 9.824, 9.501], [8.81, 2.973, 15.531], [5.534, 8.962, 13.406], [0.649, 3.451, 6.039], [0.347, 5.81, 5.328], [7.278, 10.059, 9.866], [4.195, 2.248, 6.228], [9.213, 5.822, 5.644], [9.158, 5.789, 7.27], [7.877, 0.63, 10.992], [9.852, 1.128, 5.796], [3.241, 9.965, 19.03], [2.216, 2.496, 11.208], [8.248, 0.815, 5.968], [3.086, 7.684, 7.983], [8.273, 8.459, 5.949], [10.147, 2.132, 8.071], [2.405, 7.066, 11.768], [4.26, 3.358, 9.264], [3.798, 1.894, 8.788], [2.111, 2.769, 14.264], [2.062, 8.739, 11.738], [7.044, 4.516, 11.816], [9.155, 1.064, 21.617], [5.232, 9.9, 22.318], [9.951, 5.752, 19.981], [3.958, 2.758, 23.515], [5.431, 6.221, 22.005], [7.42, 2.754, 19.127], [9.428, 7.985, 21.211], [2.453, 4.506, 19.725], [9.14, 7.839, 18.132], [5.786, 3.471, 16.528], [9.33, 4.382, 17.897], [2.851, 7.783, 23.262], [8.395, 8.188, 14.151], [1.063, 4.434, 21.822], [5.325, 2.688, 21.975], [7.785, 1.021, 23.153], [0.394, 6.43, 21.805], [1.746, 2.616, 20.144], [2.954, 2.052, 17.619], [8.522, 10.127, 14.353], [2.611, 4.437, 23.125], [3.412, 9.738, 23.71], [8.944, 3.797, 21.357], [6.98, 6.073, 15.504], [10.493, 2.632, 22.082], [3.19, 1.362, 19.478], [6.031, 8.169, 22.807], [6.88, 6.008, 23.502], [3.818, 4.341, 21.479], [6.346, 4.406, 21.598], [6.601, 8.088, 17.371], [8.745, 9.542, 23.115], [1.157, 8.378, 22.352], [10.497, 6.175, 18.089], [2.001, 6.381, 20.371], [6.758, 0.887, 19.439], [8.24, 4.497, 19.53], [8.006, 7.642, 22.677], [6.998, 0.897, 14.921], [9.154, 2.691, 23.635], [3.859, 5.552, 15.946], [1.48, 2.767, 23.687], [1.582, 6.192, 23.566], [1.135, 0.775, 22.147], [7.13, 5.947, 18.797], [7.338, 8.1, 19.309], [8.978, 1.339, 17.68], [7.094, 6.941, 20.997], [10.243, 9.871, 21.554], [3.885, 7.811, 21.604], [6.109, 0.727, 17.608], [7.327, 2.098, 16.546], [6.169, 0.078, 23.893], [8.237, 7.522, 16.089], [5.958, 9.431, 20.215], [9.982, 6.405, 16.023], [1.357, 6.534, 12.836], [2.729, 8.067, 19.39], [3.824, 3.643, 16.784], [2.46, 9.271, 15.418], [7.917, 4.334, 23.0], [4.21, 7.458, 18.396], [6.448, 0.959, 21.588], [4.086, 4.582, 18.61], [8.265, 9.956, 19.369], [6.679, 2.773, 23.483], [9.31, 6.067, 23.012], [3.835, 0.961, 21.639], [4.036, 6.049, 23.524], [9.807, 10.0, 17.993], [2.711, 1.157, 23.286], [4.99, 2.09, 19.862], [9.344, 4.855, 14.127], [10.019, 8.269, 12.171], [6.327, 7.146, 11.444], [3.605, 3.092, 14.784], [0.044, 2.795, 16.951], [2.076, 1.15, 14.452], [4.91, 0.915, 13.554], [5.568, 6.037, 17.348], [4.581, 9.508, 16.964], [0.708, 0.434, 16.65], [0.464, 9.907, 19.679], [1.45, 4.646, 17.944], [1.913, 6.913, 15.421], [8.731, 9.564, 16.264], [1.434, 7.61, 17.937], [5.198, 5.116, 13.972], [1.014, 3.607, 15.08]]}, "structure_after_r2SCAN": {"cell_angstrom": [10.5, 10.5, 29.0], "elements": "O O O Si O O O Si Si Si O O O O Si O O O O O O O O O O Si Si O O O Si Si O Si O O Si O O O Si Si Si O Si O O Si O O O O O O O O Si O Si O O Si Si O Si O Si Si O Si O O O Hf O O Hf O O Hf O O O Hf O O Hf Hf Hf O O Hf Hf O O O Hf Hf O O O O O O O Hf O Hf Hf Hf O O O O O O O Hf O O Hf O O Hf O Hf O O O Hf Hf O Hf O O O O O O O O Hf Hf O Sr Sr O O Ho O Sr Ho Sr O O O Sr O O Sr O", "tags": "10011101101011011000001010011010111000100000101001110010001011000011011122122111111212222111221121222212211112121222111122112111111121211222212111111111111111111", "positions_angstrom": [[-0.104, 9.889, 14.144], [8.244, 7.063, 5.107], [1.873, 1.411, 6.926], [6.085, 3.153, 11.436], [3.895, 6.973, 12.275], [2.307, 6.458, 10.196], [1.326, 9.439, 7.195], [7.428, 5.972, 11.092], [9.934, 2.646, 9.555], [7.905, 9.722, 8.403], [8.542, 10.384, 12.131], [9.821, 8.393, 6.385], [4.419, 9.206, 10.918], [3.11, 3.606, 10.382], [4.308, 3.884, 6.316], [2.84, 0.938, 11.408], [6.691, 1.626, 11.558], [9.495, 9.501, 8.732], [7.973, 9.884, 5.192], [5.726, 4.216, 5.592], [7.394, 2.097, 5.459], [3.8, 10.243, 7.421], [1.921, 3.099, 12.638], [7.485, 3.846, 7.509], [7.481, 5.829, 9.434], [7.238, 3.66, 5.896], [0.405, 1.994, 6.676], [0.792, 2.456, 10.403], [8.808, 6.24, 11.809], [1.698, 5.361, 7.662], [1.168, 10.3, 15.079], [2.68, 9.256, 8.043], [5.716, 3.366, 9.877], [2.926, 9.854, 10.935], [8.828, 1.707, 10.22], [7.784, 0.582, 7.522], [1.443, 4.853, 6.132], [3.001, 4.612, 5.621], [4.894, 3.116, 12.453], [8.394, 4.509, 5.117], [8.338, 4.94, 8.367], [3.43, 1.327, 7.316], [1.965, 6.646, 8.601], [0.536, 7.417, 8.658], [5.107, 8.128, 12.032], [4.382, 4.26, 7.919], [9.39, 4.16, 9.373], [0.031, 8.687, 7.788], [7.431, 8.528, 7.364], [2.282, 9.851, 9.472], [8.894, 2.683, 15.289], [5.364, 9.019, 13.3], [0.649, 3.451, 6.039], [0.347, 5.81, 5.328], [7.244, 10.067, 9.837], [4.195, 2.248, 6.228], [9.213, 5.822, 5.644], [9.158, 5.789, 7.27], [7.844, 0.659, 10.935], [9.852, 1.128, 5.796], [2.888, 10.026, 18.746], [2.206, 2.495, 11.184], [8.248, 0.815, 5.968], [3.086, 7.684, 7.983], [8.273, 8.459, 5.949], [10.147, 2.132, 8.071], [2.338, 7.065, 11.753], [4.248, 3.359, 9.255], [3.798, 1.894, 8.788], [2.051, 2.677, 14.215], [2.005, 8.735, 11.71], [6.993, 4.486, 11.78], [8.573, 1.081, 21.292], [4.65, 9.918, 21.993], [9.385, 5.738, 19.652], [3.376, 2.775, 23.191], [4.849, 6.238, 21.68], [7.068, 2.649, 18.786], [8.819, 7.988, 20.854], [1.99, 4.602, 19.377], [8.678, 7.818, 17.851], [5.819, 3.536, 16.378], [8.915, 4.233, 17.569], [2.269, 7.8, 22.937], [8.05, 8.371, 13.973], [0.481, 4.451, 21.498], [4.743, 2.705, 21.65], [7.203, 1.038, 22.829], [-0.188, 6.447, 21.48], [1.193, 2.703, 19.686], [2.536, 2.163, 17.348], [8.363, 10.291, 14.251], [2.029, 4.454, 22.8], [2.83, 9.755, 23.386], [8.363, 3.801, 21.039], [6.372, 6.325, 15.331], [9.911, 2.649, 21.757], [2.706, 1.399, 19.199], [5.449, 8.186, 22.482], [6.298, 6.026, 23.178], [3.236, 4.358, 21.155], [5.764, 4.424, 21.273], [6.176, 8.197, 17.239], [8.163, 9.559, 22.791], [0.575, 8.396, 22.028], [9.938, 6.144, 17.741], [1.423, 6.468, 19.986], [6.422, 0.799, 19.201], [7.771, 4.454, 19.171], [7.424, 7.66, 22.352], [6.854, 1.016, 14.772], [8.572, 2.708, 23.31], [3.619, 5.3, 15.738], [0.898, 2.784, 23.363], [1.0, 6.209, 23.241], [0.553, 0.792, 21.822], [6.719, 5.945, 18.462], [7.034, 8.086, 19.102], [8.971, 1.332, 17.628], [6.514, 6.922, 20.691], [9.661, 9.888, 21.229], [3.303, 7.828, 21.279], [5.949, 0.737, 17.324], [7.33, 2.156, 16.484], [5.587, 0.095, 23.568], [7.783, 7.601, 15.815], [5.588, 9.424, 19.901], [9.457, 6.359, 15.713], [1.288, 6.508, 12.804], [1.996, 8.231, 18.995], [3.867, 3.522, 16.658], [2.322, 9.195, 15.208], [7.335, 4.352, 22.676], [3.38, 7.546, 17.784], [5.866, 0.977, 21.264], [3.707, 4.665, 18.382], [8.043, 9.96, 19.226], [6.097, 2.79, 23.159], [8.728, 6.084, 22.688], [3.253, 0.979, 21.315], [3.454, 6.066, 23.199], [9.591, 9.898, 17.76], [2.129, 1.174, 22.961], [4.514, 2.1, 19.501], [9.493, 4.64, 13.887], [9.927, 8.252, 12.269], [6.275, 7.123, 11.418], [3.581, 2.803, 14.732], [0.021, 2.724, 16.866], [1.815, 1.079, 14.278], [4.835, 0.919, 13.48], [5.058, 6.254, 17.153], [4.259, 9.621, 16.748], [0.569, 0.298, 16.52], [0.266, 9.667, 19.489], [1.014, 4.844, 17.625], [1.769, 6.832, 15.492], [8.412, 9.635, 16.132], [0.699, 7.818, 17.548], [5.0, 5.088, 13.81], [1.006, 3.588, 15.008]]}, "notes_on_the_results": {"known_limit": "Where our DFT code holds a lanthanide's 4f shell in the core, it uses pslibrary's PAW files with an added f projector. That projector was set by agreement with VASP, so a repeat in VASP isn't wholly independent. "}, "run_times": ["melt and quench of 2 cells with the learned potential PET-MAD, 64 runs (161 atoms): 2,515 to 6,656 s each on 4 vCPUs (AMD EPYC, Intel Xeon).", "r²SCAN relaxation in our DFT code, 128 runs (161 atoms): 128 to 1,848 s each on 16 vCPUs (AMD EPYC, Intel Xeon).", "HSE06 single point in our DFT code, 4 runs (161 atoms): 502 to 836 s each on 16 vCPUs (AMD EPYC, Intel Xeon)."]}